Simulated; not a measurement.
{"formula": "Ru2Zn3Sn2", "space_group": "Pnma", "property": "surface energy and work function", "of": {"face": "(1 0 0)", "termination": "ZnSn (out of RuZnSn2), with RuSn (out of RuZnSn2) at 1.61 Å, Zn at 2.10 Å, RuZn at 2.50 Å, RuZn at 3.15 Å, Zn at 3.55 Å, RuZnSn2 at 4.07 Å, RuZnSn2 at 5.68 Å and Zn at 6.21 Å beneath it as cut"}, "method": {"name": "r²SCAN on a slab", "program": "dft", "known_error": "In our r²SCAN tests, work functions were 0.2 eV too low on average and up to 0.7 (37 faces of 16 crystals), and five elements' mean surface energies within 21% of measurement; compounds' are untested."}, "notes": ["The surface stress is rough: in our test on one face of a metal, it went from 0.8 to 1.9 N/m with the mesh and the thickness.", "The cut isn't flat, but goes round some atoms.", "The cut breaks 38.7 Zn–Sn (2.91 to 3.44 Å), 10.5 Ru–Sn (2.66 to 2.72 Å), 7.0 Ru–Zn (2.65 Å) and 3.5 Zn–Zn (2.66 Å) bonds per nm², for the two new faces together.", "The slab is bare and stoichiometric. A learned potential (PET-OMat) chose its cut and starting positions, from which r²SCAN relaxed it. A reconstruction may have been missed, and no other thickness was tried.", "The values leave out spin–orbit coupling."], "values": {"surface_energy_J_per_m2": 1.62, "work_function_eV": 4.41, "tensile_surface_stress_averaged_over_directions_N_per_m": 1.9, "outer_atoms_move_out_from_slab_middle_A": {"Zn": -0.42, "Sn": -0.05}}, "structure": {"cell": {"a": 8.217, "b": 4.14, "c": 13.746}, "sites": [["Ru", "4c", 0.0416, 0.25, 0.1446], ["Ru", "4c", 0.1497, 0.25, 0.3693], ["Zn", "4c", 0.1576, 0.25, 0.8681], ["Zn", "4c", 0.4118, 0.25, 0.7576], ["Zn", "4c", 0.4634, 0.25, 0.9604], ["Sn", "4c", 0.3451, 0.25, 0.1963], ["Sn", "4c", 0.3539, 0.25, 0.5226]], "relaxed_in": "r²SCAN", "starting_structure": "a measured one from the Crystallography Open Database", "slab": {"atoms": 56, "thickness_A": 16.4, "surface_cell": {"a": 4.14, "b": 13.75, "gamma": 90.0}}}, "ground_state": {"method": "r²SCAN", "program": "dft", "energy_above_hull_meV_per_atom": 0, "magnetic_order": "none"}, "notes_on_the_results": {"notes": ["Another cut of this face gives 1.55 J/m²."]}, "run_times": {"this_property": ["The learned potential PET-OMat, first guess at the structure, which DFT may not use (28 atoms): 7 s on 4 vCPUs (Intel Xeon).", "The learned potential PET-OMat, screening and relaxations of candidate slabs, 4 runs: from 67 s (at most 112 atoms, 1 face) to 8.1 min (at most 112 atoms, 13 faces) on 16 vCPUs, summing to 14 min.", "r²SCAN relaxation in a fixed cell, 6 runs (cell with vacuum): from 23 s (28 atoms, 45 k-points, 7 steps) to 7.9 min (56 atoms, 27 k-points, 7 steps) on 16 vCPUs, summing to 17 min.", "r²SCAN single point, 9 runs: from 38 s (28 atoms, 98 k-points, cell with vacuum) to 5.1 min (56 atoms, 56 k-points, cell with vacuum) on 16 vCPUs, summing to 21 min.", "Together these used 14 vCPU-hours.", "These runs were for 6 cuts of its faces together."]}}